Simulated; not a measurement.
{"material": "YPt₃ on InAs(001)", "family": "metallic compounds on III–V and II–VI semiconductors", "design": {"semiconductor": "InAs", "face": "(001)", "contact": "YPt3"}, "name": "YPt₃ on InAs(001)", "semiconductor": "InAs", "semiconductor_face": "(001)", "contact": "YPt3", "contact_structure": "relaxed from COD 1537937", "contact_space_group": "Pm-3m", "spin": "none, so any magnetic order is left out", "terminating_element": null, "segregated_element": null, "method": "Periodic cells of alternating semiconductor and contact, each with two interfaces and its own orientation of the contact, which takes the strain. The learned potential PET-MAD chose each cell's endings and arrangement. Our DFT code then relaxed all but the semiconductor's middle in r²SCAN (PAW, 480 eV). A barrier joins r²SCAN's Fermi level to the bulk's HSE06 band edges through the electrostatic potential in that middle, with spin–orbit coupling in the valence edge. It and the interface energy are means of the cell's two interfaces. The interface energy is against the bulk semiconductor and the strained contact, whose strain energy is the learned potential's, at the chemical potentials given, which are in the middle of any range that is left free, and against the pure element for any added atoms. That with no reservoir has each cell at the potentials that favour it least, of those that the two crystals allow. A relaxation has settled once its forces are under 0.12 eV/Å and the next step promises under 0.03 eV, or once they are under 0.35 eV/Å and two steps have gained under 0.03 eV.", "check_against_measurements": {"summary": "This method failed its comparison with measurements on such contacts. Against 47 published barriers of cleanly laid contacts on III–V crystals, nearly all pure metals and two on an antimony-covered face, it was 0.30 eV off (root mean square), and 0.19 eV too low on average. The difference between two contacts on one crystal was 0.22 eV off, which is worse than the 0.17 eV of predicting none, though the difference between two semiconductors under one metal did beat that. These compounds, the ordered alloys and interface energies are unchecked. So these values are this method's, and aren't known to be a real contact's.", "properties": {}}, "notes": ["arsenic's chemical potential is against its layers as r²SCAN relaxed them, which lie much further apart than in grey arsenic", "every interface is clean and at 0 K; the search lets the outer 3 to 4 Å of each crystal mix, which for a reactive metal can take up most or all of the contact, as that may be only 11 Å thick", "the search is short and can miss the lowest arrangement, and the barriers have no image lowering or band bending", "the k-mesh is shifted to leave out the zone's centre, so states at a band's very edge aren't sampled; a negative barrier means that the Fermi level lies in the band, and its size is rough", "VASP supplied the band edges' small steps from the k-mesh to the true extrema, and the spin–orbit shift"], "caution": "Some of these results are doubtful; see the notes after them.", "electron_barrier_eV": -0.36, "hole_barrier_eV": 0.61, "hse06_band_gap_eV": 0.25, "interface_energy_J_per_m2": 0.28, "interface_energy_with_no_reservoir_J_per_m2": 0.94, "values_are": "means over the cells", "cells_without_a_result": 0, "barrier_standard_error_eV": 0.08, "barrier_standard_error_is": "from the 0.14 eV by which such a contact's cells usually scatter", "chemical_potentials_against_the_elements_eV": {"In": -0.39, "As": -0.39, "Y": -2.14, "Pt": -0.71}, "cells": [{"contact_face": "(110)", "contact_strains_percent": [5.4, -0.6], "area_angstrom2": 74.6, "formula": "As32In31Pt37Y15", "electron_barrier_eV": -0.33, "hole_barrier_eV": 0.58, "interface_energy_J_per_m2": 0.43, "rough_electron_barriers_at_the_semiconductors_upper_and_lower_faces_from_the_field_in_its_middle_eV": [-0.16, -0.51], "depth_of_the_deepest_atom_whose_bonding_differs_from_the_bulks_angstrom": 4.5, "k_mesh": [4, 2, 1], "largest_force_eV_per_angstrom": 0.077, "relaxation_settled": true, "thickest_mixed_layer_angstrom": 1.6, "contact_atoms": 52, "contact_atoms_over_3.6_angstrom_from_the_semiconductors": 29, "structure_from_the_learned_potential": {"lattice_angstrom": [[4.319, 4.319, 0.0], [-8.638, 8.638, 0.0], [-3.047, 1.686, 36.859]], "species": ["Pt", "Pt", "Pt", "Y", "Y", "Y", "Pt", "Pt", "Pt", "Pt", "Pt", "Pt", "Y", "Y", "Y", "As", "In", "In", "Pt", "As", "As", "As", "In", "In", "In", "In", "In", "As", "As", "As", "As", "In", "In", "In", "In", "As", "As", "As", "As", "In", "In", "In", "In", "As", "As", "As", "As", "In", "In", "In", "In", "As", "As", "As", "As", "In", "In", "In", "In", "As", "As", "As", "As", "In", "In", "In", "In", "As", "As", "As", "As", "In", "In", "In", "In", "As", "Pt", "As", "Pt", "As", "Y", "As", "Y", "Y", "Pt", "Pt", "Pt", "Pt", "Pt", "Pt", "Pt", "Y", "Pt", "Pt", "Y", "Pt", "Y", "Pt", "Pt", "Pt", "Pt", "Pt", "Pt", "Y", "Y", "Y", "Pt", "Pt", "Pt", "Pt", "Pt", "Pt", "Pt", "Pt", "Pt"], "cartesian_positions_angstrom": [[2.862, 5.131, -15.221], [-0.028, 8.016, -15.157], [-2.865, 10.875, -15.136], [-2.186, 5.866, -15.072], [-5.037, 8.732, -15.013], [0.731, 2.972, -15.021], [-1.952, 3.231, -13.817], [-7.672, 8.991, -13.787], [-5.248, 11.365, -13.74], [0.436, 5.633, -13.749], [-2.44, 8.425, -13.727], [-4.788, 6.096, -13.7], [2.888, 5.159, -12.317], [-2.809, 10.935, -12.153], [-0.066, 8.019, -12.134], [-0.48, 4.109, -12.112], [-6.705, 10.476, -11.746], [-3.161, 6.725, -11.676], [-2.218, 4.515, -10.409], [-2.302, 8.828, -10.14], [-6.446, 8.504, -10.001], [2.188, 4.019, -9.741], [2.036, 6.566, -9.114], [-4.332, 4.609, -8.684], [-0.223, 4.359, -8.459], [-8.474, 8.56, -8.34], [-4.323, 8.67, -8.429], [-0.022, 2.162, -6.882], [0.028, 6.624, -7.011], [-4.324, 6.521, -6.891], [-4.306, 10.757, -6.83], [-6.478, 6.478, -5.344], [2.16, 2.16, -5.344], [-2.16, 2.16, -5.344], [-2.16, 6.478, -5.344], [-6.478, 8.638, -3.818], [2.16, 4.319, -3.818], [-2.16, 4.319, -3.818], [-2.16, 8.638, -3.818], [-4.319, 4.319, -2.29], [-4.319, 8.638, -2.29], [4.319, 4.319, -2.29], [0.0, 4.319, -2.29], [-4.319, 6.478, -0.764], [-4.319, 10.797, -0.764], [0.0, 2.16, -0.764], [0.0, 6.478, -0.764], [-2.16, 2.16, 0.764], [-2.16, 6.478, 0.764], [-6.478, 6.478, 0.764], [2.16, 2.16, 0.764], [-2.16, 4.319, 2.29], [-2.16, 8.638, 2.29], [-6.478, 8.638, 2.29], [2.16, 4.319, 2.29], [4.319, 4.319, 3.818], [0.0, 4.319, 3.818], [0.0, 8.638, 3.818], [-4.319, 8.638, 3.818], [0.0, 2.16, 5.344], [0.0, 6.478, 5.344], [-4.319, 6.478, 5.344], [-4.319, 10.797, 5.344], [-6.491, 6.371, 6.89], [2.183, 2.184, 6.869], [2.167, 6.653, 6.787], [-2.186, 6.502, 6.914], [2.17, 4.495, 8.201], [-6.451, 8.573, 8.328], [-2.137, 4.347, 8.504], [-2.198, 8.58, 8.594], [0.002, 0.348, 9.728], [0.049, 7.779, 9.876], [0.161, 4.356, 9.91], [-4.482, 8.526, 10.078], [-5.062, 11.034, 10.899], [1.022, 2.267, 11.421], [-4.235, 5.47, 12.074], [-4.76, 7.736, 12.726], [-0.759, 2.94, 12.876], [-2.994, 10.009, 12.907], [-6.829, 9.056, 12.924], [-0.124, 6.83, 12.995], [2.764, 3.964, 13.118], [-2.185, 4.862, 13.153], [-2.602, 7.322, 14.458], [-4.927, 4.99, 14.472], [0.22, 4.411, 14.595], [-5.415, 10.08, 14.613], [2.214, 6.314, 14.655], [-3.562, 12.122, 14.713], [0.543, 1.779, 15.933], [-2.99, 9.685, 15.948], [-0.205, 6.872, 15.958], [-5.178, 7.53, 15.948], [2.636, 3.882, 16.01], [-2.357, 4.708, 16.019], [-1.963, 2.156, 17.432], [-4.846, 5.054, 17.392], [-7.707, 7.923, 17.461], [0.154, 4.276, 17.441], [-2.699, 7.198, 17.411], [-5.592, 10.037, 17.442], [-0.176, 6.823, 18.825], [-3.054, 9.708, 18.846], [2.699, 3.938, 18.873], [-2.335, 4.668, 18.901], [-5.209, 7.552, 18.864], [0.536, 1.782, 18.87], [0.166, 4.272, 20.292], [-2.725, 7.16, 20.274], [-5.606, 10.037, 20.282], [-1.933, 2.173, 20.269], [-4.825, 5.058, 20.247], [-7.716, 7.928, 20.304]]}, "structure_relaxed_in_r2scan": {"lattice_angstrom": [[4.319, 4.319, 0.0], [-8.638, 8.638, 0.0], [-3.018, 1.671, 36.837]], "species": ["Pt", "Pt", "Pt", "Y", "Y", "Y", "Pt", "Pt", "Pt", "Pt", "Pt", "Pt", "Y", "Y", "Y", "As", "In", "In", "Pt", "As", "As", "As", "In", "In", "In", "In", "In", "As", "As", "As", "As", "In", "In", "In", "In", "As", "As", "As", "As", "In", "In", "In", "In", "As", "As", "As", "As", "In", "In", "In", "In", "As", "As", "As", "As", "In", "In", "In", "In", "As", "As", "As", "As", "In", "In", "In", "In", "As", "As", "As", "As", "In", "In", "In", "In", "As", "Pt", "As", "Pt", "As", "Y", "As", "Y", "Y", "Pt", "Pt", "Pt", "Pt", "Pt", "Pt", "Pt", "Y", "Pt", "Pt", "Y", "Pt", "Y", "Pt", "Pt", "Pt", "Pt", "Pt", "Pt", "Y", "Y", "Y", "Pt", "Pt", "Pt", "Pt", "Pt", "Pt", "Pt", "Pt", "Pt"], "cartesian_positions_angstrom": [[2.828, 5.173, -15.206], [-0.044, 8.02, -15.134], [-2.899, 10.884, -15.15], [-2.224, 5.888, -15.129], [-5.074, 8.747, -15.035], [0.706, 2.982, -15.069], [-1.976, 3.293, -13.707], [-7.692, 8.997, -13.783], [-5.28, 11.374, -13.742], [0.394, 5.634, -13.709], [-2.481, 8.423, -13.732], [-4.812, 6.115, -13.717], [2.877, 5.154, -12.324], [-2.819, 10.924, -12.192], [-0.168, 8.03, -12.141], [-0.382, 4.044, -12.047], [-6.609, 10.35, -11.767], [-3.2, 6.723, -11.702], [-2.199, 4.512, -10.432], [-2.314, 8.841, -10.13], [-6.444, 8.436, -9.945], [2.201, 4.029, -9.727], [2.03, 6.573, -9.16], [-4.324, 4.603, -8.724], [-0.233, 4.401, -8.49], [-8.495, 8.586, -8.317], [-4.313, 8.662, -8.411], [-0.003, 2.198, -6.878], [0.0, 6.645, -6.983], [-4.31, 6.5, -6.888], [-4.306, 10.764, -6.823], [-6.478, 6.478, -5.344], [2.16, 2.16, -5.344], [-2.16, 2.16, -5.344], [-2.16, 6.478, -5.344], [-6.478, 8.638, -3.818], [2.16, 4.319, -3.818], [-2.16, 4.319, -3.818], [-2.16, 8.638, -3.818], [-4.319, 4.319, -2.29], [-4.319, 8.638, -2.29], [4.319, 4.319, -2.29], [0.0, 4.319, -2.29], [-4.319, 6.478, -0.764], [-4.319, 10.797, -0.764], [0.0, 2.16, -0.764], [0.0, 6.478, -0.764], [-2.16, 2.16, 0.764], [-2.16, 6.478, 0.764], [-6.478, 6.478, 0.764], [2.16, 2.16, 0.764], [-2.16, 4.319, 2.29], [-2.16, 8.638, 2.29], [-6.478, 8.638, 2.29], [2.16, 4.319, 2.29], [4.319, 4.319, 3.818], [0.0, 4.319, 3.818], [0.0, 8.638, 3.818], [-4.319, 8.638, 3.818], [0.0, 2.16, 5.344], [0.0, 6.478, 5.344], [-4.319, 6.478, 5.344], [-4.319, 10.797, 5.344], [-6.489, 6.361, 6.906], [2.184, 2.204, 6.883], [2.168, 6.658, 6.796], [-2.19, 6.49, 6.928], [2.172, 4.504, 8.211], [-6.413, 8.594, 8.322], [-2.119, 4.335, 8.511], [-2.192, 8.571, 8.593], [0.032, 0.28, 9.708], [0.067, 7.746, 9.88], [0.174, 4.386, 9.962], [-4.47, 8.539, 10.13], [-5.017, 11.043, 10.934], [1.039, 2.244, 11.44], [-4.302, 5.404, 12.03], [-4.751, 7.684, 12.758], [-0.759, 2.973, 12.838], [-2.99, 9.948, 12.971], [-6.806, 9.004, 12.913], [-0.224, 6.841, 13.039], [2.834, 3.999, 13.12], [-2.257, 4.817, 13.177], [-2.636, 7.288, 14.51], [-4.87, 5.027, 14.487], [0.206, 4.397, 14.578], [-5.441, 10.059, 14.609], [2.201, 6.364, 14.601], [-3.541, 12.115, 14.699], [0.527, 1.775, 15.982], [-2.998, 9.687, 15.958], [-0.215, 6.86, 15.954], [-5.169, 7.528, 16.005], [2.623, 3.893, 15.972], [-2.365, 4.709, 16.059], [-1.973, 2.151, 17.396], [-4.858, 5.038, 17.392], [-7.716, 7.925, 17.437], [0.164, 4.281, 17.413], [-2.692, 7.192, 17.429], [-5.589, 10.053, 17.408], [-0.173, 6.817, 18.82], [-3.05, 9.709, 18.846], [2.694, 3.949, 18.848], [-2.338, 4.662, 18.896], [-5.211, 7.548, 18.855], [0.54, 1.789, 18.863], [0.167, 4.275, 20.295], [-2.718, 7.17, 20.292], [-5.606, 10.051, 20.264], [-1.939, 2.164, 20.264], [-4.832, 5.039, 20.29], [-7.729, 7.928, 20.289]]}}, {"contact_face": "(100)", "contact_strains_percent": [5.4, 5.4], "area_angstrom2": 37.3, "formula": "As19In16Pt21Y8", "electron_barrier_eV": -0.3, "hole_barrier_eV": 0.55, "interface_energy_J_per_m2": 0.18, "rough_electron_barriers_at_the_semiconductors_upper_and_lower_faces_from_the_field_in_its_middle_eV": [-0.43, -0.17], "k_mesh": [4, 4, 1], "largest_force_eV_per_angstrom": 0.096, "relaxation_settled": true, "thickest_mixed_layer_angstrom": 0.0, "contact_atoms": 29, "contact_atoms_over_3.6_angstrom_from_the_semiconductors": 19, "structure_from_the_learned_potential": {"lattice_angstrom": [[4.319, 4.319, 0.0], [-4.319, 4.319, 0.0], [-0.029, 0.82, 40.528]], "species": ["Pt", "Pt", "Pt", "Pt", "Pt", "Pt", "Y", "Y", "Pt", "As", "As", "In", "In", "As", "As", "In", "In", "As", "As", "In", "In", "As", "As", "In", "In", "As", "As", "In", "In", "As", "As", "In", "In", "As", "As", "In", "In", "As", "As", "In", "In", "As", "As", "As", "Y", "Y", "Pt", "Pt", "Pt", "Pt", "Pt", "Pt", "Pt", "Pt", "Y", "Y", "Pt", "Pt", "Pt", "Pt", "Pt", "Pt", "Y", "Y"], "cartesian_positions_angstrom": [[-2.144, 5.668, -17.115], [2.154, 5.668, -17.114], [0.002, 3.523, -17.109], [0.0, 7.808, -17.093], [0.002, 1.387, -15.342], [0.002, 5.609, -15.301], [2.288, 3.498, -15.06], [-2.29, 3.498, -15.06], [-0.005, 3.497, -13.34], [0.0, 1.031, -12.966], [0.0, 5.934, -12.914], [-2.068, 2.251, -11.495], [2.069, 2.25, -11.495], [-2.161, 4.375, -9.924], [2.163, 4.376, -9.924], [0.0, 8.611, -8.396], [0.0, 4.316, -8.395], [0.001, 2.148, -6.883], [0.001, 6.467, -6.866], [-2.16, 2.16, -5.344], [2.16, 2.16, -5.344], [-2.16, 4.319, -3.818], [2.16, 4.319, -3.818], [4.319, 4.319, -2.29], [0.0, 4.319, -2.29], [0.0, 2.16, -0.764], [0.0, 6.478, -0.764], [-2.16, 2.16, 0.764], [2.16, 2.16, 0.764], [-2.16, 4.319, 2.29], [2.16, 4.319, 2.29], [4.319, 4.319, 3.818], [0.0, 4.319, 3.818], [0.0, 2.16, 5.344], [0.0, 6.478, 5.344], [2.158, 6.482, 6.879], [-2.159, 6.484, 6.823], [-2.156, 4.373, 8.399], [2.163, 4.273, 8.401], [0.003, 4.314, 9.945], [0.005, 0.013, 9.947], [-0.832, 2.164, 11.486], [0.778, 6.483, 11.489], [2.127, 2.169, 12.047], [2.129, 4.525, 13.628], [-2.192, 4.132, 13.631], [0.126, 2.17, 13.75], [-0.189, 6.489, 13.75], [2.13, 2.169, 15.6], [-0.029, 4.326, 15.62], [4.287, 4.325, 15.62], [2.13, 6.488, 15.632], [-0.028, 6.487, 17.579], [-0.031, 2.165, 17.578], [-2.19, 4.34, 17.587], [2.13, 4.313, 17.589], [-0.029, 4.324, 19.517], [4.29, 4.328, 19.52], [2.127, 2.169, 19.531], [2.134, 6.489, 19.524], [-0.028, 6.499, 21.456], [-0.029, 2.156, 21.477], [-2.181, 4.324, 21.46], [2.122, 4.328, 21.459]]}, "structure_relaxed_in_r2scan": {"lattice_angstrom": [[4.319, 4.319, 0.0], [-4.319, 4.319, 0.0], [-0.034, 0.844, 40.388]], "species": ["Pt", "Pt", "Pt", "Pt", "Pt", "Pt", "Y", "Y", "Pt", "As", "As", "In", "In", "As", "As", "In", "In", "As", "As", "In", "In", "As", "As", "In", "In", "As", "As", "In", "In", "As", "As", "In", "In", "As", "As", "In", "In", "As", "As", "In", "In", "As", "As", "As", "Y", "Y", "Pt", "Pt", "Pt", "Pt", "Pt", "Pt", "Pt", "Pt", "Y", "Y", "Pt", "Pt", "Pt", "Pt", "Pt", "Pt", "Y", "Y"], "cartesian_positions_angstrom": [[-2.157, 5.634, -17.09], [2.163, 5.632, -17.094], [0.005, 3.5, -17.09], [0.002, 7.791, -17.061], [0.004, 1.364, -15.326], [0.003, 5.586, -15.285], [2.259, 3.467, -15.117], [-2.251, 3.466, -15.121], [0.002, 3.517, -13.314], [-0.002, 1.051, -12.961], [-0.001, 5.976, -12.919], [-2.062, 2.258, -11.5], [2.058, 2.258, -11.5], [-2.168, 4.393, -9.924], [2.169, 4.394, -9.923], [0.0, 8.623, -8.39], [0.0, 4.324, -8.403], [0.0, 2.158, -6.872], [-0.0, 6.472, -6.86], [-2.16, 2.16, -5.344], [2.16, 2.16, -5.344], [-2.16, 4.319, -3.818], [2.16, 4.319, -3.818], [4.319, 4.319, -2.29], [0.0, 4.319, -2.29], [0.0, 2.16, -0.764], [0.0, 6.478, -0.764], [-2.16, 2.16, 0.764], [2.16, 2.16, 0.764], [-2.16, 4.319, 2.29], [2.16, 4.319, 2.29], [4.319, 4.319, 3.818], [0.0, 4.319, 3.818], [0.0, 2.16, 5.344], [0.0, 6.478, 5.344], [2.158, 6.482, 6.905], [-2.16, 6.482, 6.847], [-2.166, 4.371, 8.411], [2.153, 4.275, 8.412], [-0.008, 4.32, 9.992], [-0.007, 0.009, 9.994], [-0.86, 2.167, 11.52], [0.808, 6.483, 11.527], [2.133, 2.162, 12.046], [2.128, 4.505, 13.676], [-2.185, 4.142, 13.679], [0.155, 2.163, 13.758], [-0.212, 6.484, 13.765], [2.127, 2.164, 15.595], [-0.029, 4.318, 15.628], [4.29, 4.335, 15.617], [2.134, 6.482, 15.645], [-0.028, 6.488, 17.516], [-0.031, 2.162, 17.547], [-2.191, 4.343, 17.568], [2.13, 4.305, 17.569], [-0.031, 4.338, 19.458], [4.289, 4.302, 19.46], [2.132, 2.163, 19.467], [2.127, 6.484, 19.459], [-0.035, 6.495, 21.403], [-0.026, 2.151, 21.395], [-2.188, 4.319, 21.359], [2.127, 4.325, 21.357]]}}, {"contact_face": "(100)", "contact_strains_percent": [5.4, 5.4], "area_angstrom2": 93.3, "formula": "As41In35Pt56Y21", "electron_barrier_eV": -0.46, "hole_barrier_eV": 0.71, "interface_energy_J_per_m2": 0.24, "k_mesh": [4, 4, 1], "largest_force_eV_per_angstrom": 0.056, "relaxation_settled": true, "thickest_mixed_layer_angstrom": 1.9, "contact_atoms": 77, "contact_atoms_over_3.6_angstrom_from_the_semiconductors": 45, "structure_from_the_learned_potential": {"lattice_angstrom": [[4.319, 8.638, 0.0], [-8.638, 4.319, 0.0], [4.532, 3.012, 38.138]], "species": ["Pt", "Pt", "Pt", "Pt", "Pt", "Pt", "Pt", "Pt", "Pt", "Pt", "As", "Pt", "Pt", "Pt", "Pt", "Y", "Y", "Y", "Y", "Y", "As", "As", "As", "As", "As", "In", "In", "In", "In", "In", "As", "As", "As", "As", "As", "In", "In", "In", "In", "In", "As", "As", "As", "As", "As", "In", "In", "In", "In", "In", "As", "As", "As", "As", "As", "In", "In", "In", "In", "In", "As", "As", "As", "As", "As", "In", "In", "In", "In", "In", "As", "As", "As", "As", "As", "In", "In", "In", "In", "In", "As", "As", "As", "As", "As", "In", "In", "In", "In", "In", "Y", "As", "Pt", "Pt", "Pt", "As", "As", "As", "Pt", "Pt", "Pt", "As", "Pt", "Y", "Y", "Y", "Y", "Y", "Pt", "Pt", "Pt", "Pt", "Pt", "Pt", "Pt", "Pt", "Pt", "Pt", "Pt", "Pt", "Pt", "Pt", "Pt", "Pt", "Pt", "Pt", "Pt", "Pt", "Y", "Y", "Y", "Y", "Y", "Pt", "Pt", "Pt", "Pt", "Pt", "Pt", "Pt", "Pt", "Pt", "Pt", "Pt", "Pt", "Pt", "Pt", "Pt", "Y", "Y", "Y", "Y", "Y"], "cartesian_positions_angstrom": [[-6.436, 6.971, -14.02], [-0.303, 6.09, -14.007], [-3.464, 6.514, -14.0], [2.652, 5.689, -13.97], [0.154, 9.217, -13.946], [-2.999, 9.621, -13.958], [-6.887, 3.999, -13.955], [-0.804, 3.156, -13.932], [-3.784, 3.552, -13.904], [3.03, 8.84, -13.874], [-4.319, 11.354, -12.683], [-1.635, 7.818, -12.332], [0.966, 4.372, -12.187], [-5.154, 5.298, -12.174], [-2.516, 1.894, -12.017], [-2.075, 4.977, -11.987], [-4.668, 8.115, -11.924], [1.218, 7.388, -11.902], [0.527, 1.555, -11.885], [-1.174, 10.853, -11.9], [-6.231, 4.382, -10.114], [-2.14, 8.72, -10.129], [1.955, 5.06, -10.046], [2.158, 9.34, -9.8], [-2.251, 3.177, -9.748], [-4.384, 8.666, -8.54], [-8.438, 4.379, -8.488], [0.045, 4.179, -8.447], [-4.35, 4.238, -8.303], [-0.15, 8.592, -8.346], [-0.032, 10.729, -6.8], [-4.306, 6.508, -6.934], [-4.305, 10.826, -6.978], [0.044, 2.114, -6.835], [-0.028, 6.39, -6.91], [2.16, 6.478, -5.344], [-2.16, 2.16, -5.344], [-2.16, 6.478, -5.344], [-2.16, 10.797, -5.344], [-6.478, 6.478, -5.344], [2.16, 8.638, -3.818], [-2.16, 4.319, -3.818], [-2.16, 8.638, -3.818], [-6.478, 4.319, -3.818], [2.16, 4.319, -3.818], [-4.319, 8.638, -2.29], [0.0, 0.0, -2.29], [0.0, 4.319, -2.29], [0.0, 8.638, -2.29], [-4.319, 4.319, -2.29], [-4.319, 10.797, -0.764], [0.0, 2.16, -0.764], [0.0, 6.478, -0.764], [-4.319, 2.16, -0.764], [-4.319, 6.478, -0.764], [-2.16, 6.478, 0.764], [-2.16, 10.797, 0.764], [-6.478, 6.478, 0.764], [2.16, 6.478, 0.764], [-2.16, 2.16, 0.764], [-2.16, 8.638, 2.29], [-6.478, 4.319, 2.29], [2.16, 4.319, 2.29], [2.16, 8.638, 2.29], [-2.16, 4.319, 2.29], [0.0, 4.319, 3.818], [0.0, 8.638, 3.818], [-4.319, 4.319, 3.818], [-4.319, 8.638, 3.818], [4.319, 8.638, 3.818], [0.0, 6.478, 5.344], [-4.319, 2.16, 5.344], [-4.319, 6.478, 5.344], [-4.319, 10.797, 5.344], [0.0, 2.16, 5.344], [-6.482, 6.472, 6.86], [2.143, 6.445, 6.829], [-2.134, 2.19, 6.868], [-2.187, 6.527, 6.85], [-2.143, 10.818, 6.862], [2.259, 8.598, 8.328], [-2.077, 8.66, 8.397], [-2.218, 4.372, 8.415], [2.103, 4.302, 8.501], [-6.463, 4.349, 8.551], [-4.2, 9.341, 9.854], [0.167, 8.517, 9.897], [-4.399, 12.146, 9.972], [-4.229, 3.536, 9.997], [-0.152, 4.99, 9.99], [-6.683, 6.496, 10.548], [-1.445, 2.171, 10.982], [-1.12, 10.307, 11.57], [-4.294, 7.747, 11.963], [0.372, 6.689, 11.957], [-4.582, 5.328, 12.241], [2.26, 4.902, 12.472], [-1.732, 7.985, 12.267], [-0.125, 0.595, 12.323], [1.343, 9.43, 12.312], [0.176, 3.54, 12.377], [-6.842, 3.445, 12.459], [-2.687, 3.802, 12.415], [2.435, 7.702, 14.279], [-4.486, 2.626, 14.307], [-1.034, 5.332, 14.365], [-6.968, 6.13, 14.409], [-3.653, 8.873, 14.468], [-1.412, 2.184, 14.361], [-0.579, 8.28, 14.411], [-3.968, 5.706, 14.535], [-3.179, 11.807, 14.721], [1.95, 4.777, 14.843], [0.125, 3.438, 16.355], [-2.296, 7.056, 16.346], [-4.937, 10.512, 16.432], [1.146, 9.564, 16.269], [-5.642, 4.407, 16.418], [-2.735, 3.904, 16.327], [-5.221, 7.336, 16.412], [0.642, 6.667, 16.393], [-1.799, 10.007, 16.362], [-0.267, 0.567, 16.34], [-1.472, 2.24, 18.362], [-4.006, 5.689, 18.363], [1.963, 4.797, 18.221], [-0.594, 8.312, 18.355], [-3.172, 11.756, 18.266], [-1.049, 5.26, 18.31], [-3.583, 8.734, 18.335], [2.403, 7.914, 18.34], [-4.421, 2.647, 18.34], [-7.099, 6.111, 18.308], [0.273, 3.548, 20.259], [-2.311, 6.992, 20.284], [-4.938, 10.449, 20.209], [1.165, 9.598, 20.316], [-5.787, 4.393, 20.242], [-2.719, 3.968, 20.302], [-5.366, 7.448, 20.224], [0.705, 6.547, 20.24], [-1.887, 10.029, 20.26], [-0.15, 0.511, 20.282], [-1.442, 2.247, 22.288], [-4.064, 5.717, 22.158], [2.013, 4.844, 22.191], [-0.606, 8.259, 22.196], [-3.17, 11.736, 22.173], [-0.987, 5.274, 22.219], [-3.656, 8.739, 22.177], [2.433, 7.821, 22.192], [-4.487, 2.676, 22.182], [-7.049, 6.154, 22.187]]}, "structure_relaxed_in_r2scan": {"lattice_angstrom": [[4.319, 8.638, 0.0], [-8.638, 4.319, 0.0], [4.539, 3.001, 38.104]], "species": ["Pt", "Pt", "Pt", "Pt", "Pt", "Pt", "Pt", "Pt", "Pt", "Pt", "As", "Pt", "Pt", "Pt", "Pt", "Y", "Y", "Y", "Y", "Y", "As", "As", "As", "As", "As", "In", "In", "In", "In", "In", "As", "As", "As", "As", "As", "In", "In", "In", "In", "In", "As", "As", "As", "As", "As", "In", "In", "In", "In", "In", "As", "As", "As", "As", "As", "In", "In", "In", "In", "In", "As", "As", "As", "As", "As", "In", "In", "In", "In", "In", "As", "As", "As", "As", "As", "In", "In", "In", "In", "In", "As", "As", "As", "As", "As", "In", "In", "In", "In", "In", "Y", "As", "Pt", "Pt", "Pt", "As", "As", "As", "Pt", "Pt", "Pt", "As", "Pt", "Y", "Y", "Y", "Y", "Y", "Pt", "Pt", "Pt", "Pt", "Pt", "Pt", "Pt", "Pt", "Pt", "Pt", "Pt", "Pt", "Pt", "Pt", "Pt", "Pt", "Pt", "Pt", "Pt", "Pt", "Y", "Y", "Y", "Y", "Y", "Pt", "Pt", "Pt", "Pt", "Pt", "Pt", "Pt", "Pt", "Pt", "Pt", "Pt", "Pt", "Pt", "Pt", "Pt", "Y", "Y", "Y", "Y", "Y"], "cartesian_positions_angstrom": [[-6.431, 6.968, -13.998], [-0.324, 6.145, -13.99], [-3.451, 6.54, -13.981], [2.668, 5.738, -14.002], [0.138, 9.21, -13.932], [-2.981, 9.623, -13.975], [-6.89, 3.993, -13.981], [-0.807, 3.125, -13.928], [-3.769, 3.514, -13.886], [3.045, 8.817, -13.911], [-4.289, 11.349, -12.66], [-1.642, 7.846, -12.27], [0.96, 4.39, -12.206], [-5.133, 5.299, -12.171], [-2.519, 1.858, -11.995], [-2.054, 4.977, -12.03], [-4.684, 8.149, -11.963], [1.249, 7.371, -11.952], [0.533, 1.538, -11.938], [-1.203, 10.874, -11.924], [-6.194, 4.409, -10.104], [-2.128, 8.763, -10.092], [1.909, 5.065, -10.047], [2.148, 9.384, -9.781], [-2.239, 3.209, -9.744], [-4.406, 8.66, -8.572], [-8.432, 4.375, -8.516], [0.048, 4.185, -8.43], [-4.346, 4.237, -8.291], [-0.134, 8.586, -8.354], [-0.028, 10.722, -6.788], [-4.306, 6.515, -6.919], [-4.31, 10.816, -6.978], [0.038, 2.102, -6.828], [-0.027, 6.391, -6.887], [2.16, 6.478, -5.344], [-2.16, 2.16, -5.344], [-2.16, 6.478, -5.344], [-2.16, 10.797, -5.344], [-6.478, 6.478, -5.344], [2.16, 8.638, -3.818], [-2.16, 4.319, -3.818], [-2.16, 8.638, -3.818], [-6.478, 4.319, -3.818], [2.16, 4.319, -3.818], [-4.319, 8.638, -2.29], [0.0, 0.0, -2.29], [0.0, 4.319, -2.29], [0.0, 8.638, -2.29], [-4.319, 4.319, -2.29], [-4.319, 10.797, -0.764], [0.0, 2.16, -0.764], [0.0, 6.478, -0.764], [-4.319, 2.16, -0.764], [-4.319, 6.478, -0.764], [-2.16, 6.478, 0.764], [-2.16, 10.797, 0.764], [-6.478, 6.478, 0.764], [2.16, 6.478, 0.764], [-2.16, 2.16, 0.764], [-2.16, 8.638, 2.29], [-6.478, 4.319, 2.29], [2.16, 4.319, 2.29], [2.16, 8.638, 2.29], [-2.16, 4.319, 2.29], [0.0, 4.319, 3.818], [0.0, 8.638, 3.818], [-4.319, 4.319, 3.818], [-4.319, 8.638, 3.818], [4.319, 8.638, 3.818], [0.0, 6.478, 5.344], [-4.319, 2.16, 5.344], [-4.319, 6.478, 5.344], [-4.319, 10.797, 5.344], [0.0, 2.16, 5.344], [-6.481, 6.47, 6.879], [2.14, 6.448, 6.857], [-2.13, 2.203, 6.885], [-2.19, 6.5, 6.866], [-2.143, 10.801, 6.885], [2.242, 8.614, 8.332], [-2.059, 8.638, 8.387], [-2.207, 4.364, 8.437], [2.105, 4.291, 8.496], [-6.48, 4.34, 8.536], [-4.185, 9.33, 9.84], [0.167, 8.56, 9.937], [-4.438, 12.139, 9.992], [-4.263, 3.532, 10.006], [-0.137, 4.992, 10.035], [-6.691, 6.485, 10.57], [-1.421, 2.185, 11.004], [-1.14, 10.314, 11.609], [-4.341, 7.776, 11.973], [0.387, 6.723, 11.978], [-4.569, 5.35, 12.224], [2.258, 4.945, 12.498], [-1.734, 7.974, 12.262], [-0.136, 0.575, 12.36], [1.348, 9.47, 12.386], [0.213, 3.538, 12.424], [-6.837, 3.466, 12.464], [-2.685, 3.814, 12.435], [2.418, 7.711, 14.321], [-4.443, 2.621, 14.354], [-1.026, 5.324, 14.394], [-6.973, 6.117, 14.453], [-3.613, 8.858, 14.484], [-1.39, 2.188, 14.399], [-0.574, 8.289, 14.399], [-3.956, 5.679, 14.519], [-3.173, 11.803, 14.697], [1.967, 4.769, 14.852], [0.153, 3.451, 16.366], [-2.293, 7.041, 16.342], [-4.906, 10.502, 16.414], [1.157, 9.54, 16.283], [-5.676, 4.38, 16.436], [-2.726, 3.905, 16.338], [-5.202, 7.331, 16.39], [0.649, 6.655, 16.391], [-1.805, 10.005, 16.357], [-0.247, 0.532, 16.361], [-1.474, 2.228, 18.33], [-4.01, 5.672, 18.322], [1.97, 4.794, 18.212], [-0.594, 8.304, 18.336], [-3.163, 11.738, 18.278], [-1.038, 5.259, 18.311], [-3.586, 8.729, 18.329], [2.41, 7.881, 18.339], [-4.423, 2.634, 18.338], [-7.089, 6.108, 18.307], [0.267, 3.54, 20.238], [-2.304, 6.986, 20.255], [-4.916, 10.458, 20.221], [1.147, 9.565, 20.298], [-5.775, 4.386, 20.228], [-2.727, 3.961, 20.27], [-5.353, 7.441, 20.202], [0.713, 6.537, 20.243], [-1.888, 10.026, 20.254], [-0.16, 0.508, 20.266], [-1.447, 2.259, 22.255], [-4.059, 5.714, 22.109], [2.025, 4.828, 22.178], [-0.604, 8.236, 22.209], [-3.16, 11.748, 22.207], [-0.984, 5.26, 22.186], [-3.639, 8.73, 22.144], [2.438, 7.826, 22.185], [-4.476, 2.661, 22.158], [-7.064, 6.158, 22.147]]}}], "notes_on_the_results": {"notes": ["in cells 2 and 3 the two interfaces together are rich in the semiconductor's anions, as the search could choose among a face's endings and add atoms; a real contact with fewer to draw on could have another barrier", "at electron barriers under 0.11 eV the Fermi level is inside r²SCAN's own conduction band, whose electrons may hold the barrier up", "in 2 of its 3 cells the two crystals have mixed, so the interface isn't abrupt: the barrier there is that of the mixed layer found, and not of the contact's own crystal and face, and the interface energy includes the heat of that reaction, as far as this thin cell and short search let it go", "the search could add or remove atoms at the chemical potentials given, as if from a reservoir, and the interface energy includes what that gained; had the two crystals been their only source, with pure elements left over, the same cells would give 0.94 J/m², or less if those elements reacted in turn"]}, "run_times": ["structure search with the learned potential PET-MAD, 4 runs (64 to 153 atoms): 434 to 1,053 s each on 16 vCPUs (AMD EPYC).", "r²SCAN relaxation in our DFT code, 3 runs (64 to 153 atoms): 59 to 307 s each on 16 vCPUs (AMD EPYC).", "r²SCAN single point in our DFT code (115 atoms): 528 s on 16 vCPUs (AMD EPYC).", "r²SCAN single point in our DFT code (64 atoms): 64 s on 16 vCPUs (AMD EPYC).", "r²SCAN single point in our DFT code (153 atoms): 402 s on 60 vCPUs (Intel Xeon)."]}